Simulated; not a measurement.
{"formula": "SrNi2P2", "space_group": "I4/mmm", "property": "Bader charges", "method": {"name": "r²SCAN, with Bader's analysis of the density", "program": "our DFT code", "known_error": "In our tests on over 100 crystals, our DFT code's and VASP's mean charges of an element differed by 0.01 e in the median, and by about 0.3 e at most, in perchlorates, where our DFT code's match a calculation with all the electrons."}, "notes": ["A Bader charge is not an oxidation state: in a salt it's usually smaller, and in an alloy it also counts how the atoms share the space.", "Our own script averages the atoms' charges, and gives any maximum of the density on a bond between two like atoms of a non-metal or metalloid to those atoms.", "Electrons between the atoms, as in an electride, count as an atom's unless the density has a maximum there."], "structure": {"cell": {"a": 3.888, "c": 11.101}, "sites": [["Sr", "2a", 0, 0, 0], ["Ni", "4d", 0, 0.5, 0.25], ["P", "4e", 0, 0, 0.3485]], "relaxed_in": "r²SCAN", "starting_structure": "a calculated one from the Materials Cloud three-dimensional crystals database, as copied in the data set Massive Atomic Diversity"}, "values": {"mean_charges_e": {"Sr": 1.43, "Ni": 0.09, "P": -0.8}, "mean_basin_volumes_Å3": {"Sr": 18.0, "Ni": 12.2, "P": 20.7}}, "ground_state": {"method": "r²SCAN", "program": "our DFT code", "energy_above_hull_meV_per_atom": 0, "magnetic_order": "none"}, "run_times": {"this_property": ["Our DFT code, r²SCAN single point with Bader charges (5 atoms, 972 k-points): 7 s on 4 vCPUs (AMD EPYC)."]}}